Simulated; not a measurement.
{"series": "AlN with n In on cation sites and n Y on cation sites, in a cell of 48 formula units, stress-free", "what_changes": "the number n", "about": "These values are gathered from the members' own records, and the series may have further members that aren't given here. A pair of members is compared in the methods that have both. The methods disagree on it if two put it in opposite orders, each by more than any stated margin, and it's otherwise too close to tell if one is within that margin. Signs are counted likewise. A percentage is null where the mean size is within the margin. Agreement between methods doesn't show that they're right.", "quantities": [{"quantity": "the rock salt phase's energy over the wurtzite phase's, in meV per formula unit", "methods_and_checks": ["DFT, from structures that the learned potential PET-MAD proposed. Each semilocal functional has its own relaxations, and any other method is a single point on those of r²SCAN+rVV10. Rock salt's cations are always quasi-random. The nearest checks against measurements follow, for r²SCAN+rVV10. The dopant's share past which rock salt is lower than wurtzite, against where it first appears in films: 33% off on 4 values (mark 25%). This missed our marks. It's 49% against 35 to 40% in AlScN, 37% against 58% in ZnMgO, and 19% against 30% in AlCrN."], "members": [{"member": "n = 0 (Al48N48)", "r²SCAN+rVV10": 300.9, "r²SCAN": 342.2, "PBEsol": 208.7, "LDA": 194.0, "HSE06": 290.4, "RPA@r²SCAN": 313.4}, {"member": "n = 2 (Al44In2Y2N48)", "r²SCAN+rVV10": 366.2, "r²SCAN": 408.5, "PBEsol": 272.2, "LDA": 263.0, "HSE06": 361.3}, {"member": "n = 4 (Al40In4Y4N48)", "r²SCAN+rVV10": 403.3, "r²SCAN": 446.3, "PBEsol": 311.1, "LDA": 305.3, "HSE06": 405.0}, {"member": "n = 6 (Al36In6Y6N48)", "r²SCAN+rVV10": 403.2, "r²SCAN": 446.2, "PBEsol": 317.0, "LDA": 312.4, "HSE06": 412.3}, {"member": "n = 8 (Al32In8Y8N48)", "r²SCAN+rVV10": 377.4, "r²SCAN": 418.6, "PBEsol": 303.3, "LDA": 299.0, "HSE06": 394.9}], "agreement": {"margin": 2.0, "all methods": {"on_each_member's_sign": {"agree": 5, "disagree": 0}, "on_each_pair's_order": {"agree": 9, "disagree": 0, "too_close_to_tell": 1}}, "r²SCAN against r²SCAN+rVV10": {"on_each_member's_sign": {"agree": 5, "disagree": 0}, "on_each_pair's_order": {"agree": 9, "disagree": 0, "too_close_to_tell": 1}, "mean_difference": 42.2, "mean_absolute_difference_as_percent_of_the_mean_size": 11.4, "mean_absolute_difference_in_changes_between_members_as_percent_of_their_mean_size": 2.2}, "PBEsol against r²SCAN+rVV10": {"on_each_member's_sign": {"agree": 5, "disagree": 0}, "on_each_pair's_order": {"agree": 9, "disagree": 0, "too_close_to_tell": 1}, "mean_difference": -87.7, "mean_absolute_difference_as_percent_of_the_mean_size": 23.7, "mean_absolute_difference_in_changes_between_members_as_percent_of_their_mean_size": 18.9}, "LDA against r²SCAN+rVV10": {"on_each_member's_sign": {"agree": 5, "disagree": 0}, "on_each_pair's_order": {"agree": 9, "disagree": 0, "too_close_to_tell": 1}, "mean_difference": -95.5, "mean_absolute_difference_as_percent_of_the_mean_size": 25.8, "mean_absolute_difference_in_changes_between_members_as_percent_of_their_mean_size": 28.7}, "HSE06 against r²SCAN+rVV10": {"on_each_member's_sign": {"agree": 5, "disagree": 0}, "on_each_pair's_order": {"agree": 9, "disagree": 0, "too_close_to_tell": 1}, "mean_difference": 2.58, "mean_absolute_difference_as_percent_of_the_mean_size": 2.4, "mean_absolute_difference_in_changes_between_members_as_percent_of_their_mean_size": 28.9}}}, {"quantity": "the wurtzite phase's gap, in eV", "methods_and_checks": ["DFT, from structures that the learned potential PET-MAD proposed. Each semilocal functional has its own relaxations, and any other method is a single point on those of r²SCAN+rVV10. The gap counts a defect's level. The nearest checks against measurements follow. The HSE06 gap, against AlScN, AlBN, AlYN and ZnMgO films: 12% off on 13 values (mark 10%); the changes are 39% off; 7 of 8 go the right way. This missed our marks."], "members": [{"member": "n = 0 (Al48N48)", "r²SCAN+rVV10": 4.89, "r²SCAN": 4.9, "PBEsol": 4.11, "LDA": 4.42, "HSE06": 5.63, "G₀W₀@r²SCAN": 6.42}, {"member": "n = 2 (Al44In2Y2N48)", "r²SCAN+rVV10": 4.11, "r²SCAN": 4.13, "PBEsol": 3.46, "LDA": 3.69, "HSE06": 4.92}, {"member": "n = 4 (Al40In4Y4N48)", "r²SCAN+rVV10": 3.5, "r²SCAN": 3.51, "PBEsol": 2.9, "LDA": 3.09, "HSE06": 4.32}, {"member": "n = 6 (Al36In6Y6N48)", "r²SCAN+rVV10": 3.1, "r²SCAN": 3.11, "PBEsol": 2.58, "LDA": 2.75, "HSE06": 3.88}, {"member": "n = 8 (Al32In8Y8N48)", "r²SCAN+rVV10": 2.66, "r²SCAN": 2.68, "PBEsol": 2.18, "LDA": 2.33, "HSE06": 3.44}], "agreement": {"margin": 0.03, "all methods": {"on_each_member's_sign": {"agree": 5, "disagree": 0}, "on_each_pair's_order": {"agree": 10, "disagree": 0}}, "r²SCAN against r²SCAN+rVV10": {"on_each_member's_sign": {"agree": 5, "disagree": 0}, "on_each_pair's_order": {"agree": 10, "disagree": 0}, "mean_difference": 0.014, "mean_absolute_difference_as_percent_of_the_mean_size": 0.4, "mean_absolute_difference_in_changes_between_members_as_percent_of_their_mean_size": 0.5}, "PBEsol against r²SCAN+rVV10": {"on_each_member's_sign": {"agree": 5, "disagree": 0}, "on_each_pair's_order": {"agree": 10, "disagree": 0}, "mean_difference": -0.606, "mean_absolute_difference_as_percent_of_the_mean_size": 16.6, "mean_absolute_difference_in_changes_between_members_as_percent_of_their_mean_size": 13.3}, "LDA against r²SCAN+rVV10": {"on_each_member's_sign": {"agree": 5, "disagree": 0}, "on_each_pair's_order": {"agree": 10, "disagree": 0}, "mean_difference": -0.396, "mean_absolute_difference_as_percent_of_the_mean_size": 10.8, "mean_absolute_difference_in_changes_between_members_as_percent_of_their_mean_size": 6.4}, "HSE06 against r²SCAN+rVV10": {"on_each_member's_sign": {"agree": 5, "disagree": 0}, "on_each_pair's_order": {"agree": 10, "disagree": 0}, "mean_difference": 0.786, "mean_absolute_difference_as_percent_of_the_mean_size": 21.5, "mean_absolute_difference_in_changes_between_members_as_percent_of_their_mean_size": 3.5}}}, {"quantity": "the barrier to uniform reversal by the layered hexagonal structure, in meV per formula unit", "methods_and_checks": ["DFT, from structures that the learned potential PET-MAD proposed. Each semilocal functional has its own relaxations, and any other method is a single point on those of r²SCAN+rVV10. A barrier is its top over the starting state, so it leaves out the larger climb from any lower structure on the way. Barriers have no measured values. The nearest checks against measurements follow, for r²SCAN+rVV10. The steepest slope of a uniform reversal's energy against its polarisation, in stress-free cells, against alloy films' coercive fields: 4.0 times as large on 9 values (mark 50%). This missed our marks. In clamped AlScN it's 6 times. Films switch by nuclei and moving walls. That slope's relative changes, against those of coercive fields: the changes are 39% off; 12 of 14 go the right way. This met our marks."], "members": [{"member": "n = 0 (Al48N48)", "r²SCAN+rVV10": 226.2, "r²SCAN": 234.8, "PBEsol": 194.5, "LDA": 194.1, "HSE06": 223.6, "RPA@r²SCAN": 243.0}, {"member": "n = 2 (Al44In2Y2N48)", "r²SCAN+rVV10": 240.3, "r²SCAN": 249.5, "PBEsol": 204.6, "LDA": 204.9, "HSE06": 237.6}, {"member": "n = 4 (Al40In4Y4N48)", "r²SCAN+rVV10": 263.5, "r²SCAN": 272.8, "PBEsol": 224.2, "LDA": 225.6, "HSE06": 260.5}, {"member": "n = 6 (Al36In6Y6N48)", "r²SCAN+rVV10": 254.6, "r²SCAN": 263.5, "PBEsol": 215.7, "LDA": 217.5, "HSE06": 252.5}, {"member": "n = 8 (Al32In8Y8N48)", "r²SCAN+rVV10": 259.3, "r²SCAN": 267.7, "PBEsol": 221.0, "LDA": 223.9, "HSE06": 257.6}], "agreement": {"margin": 2.0, "all methods": {"on_each_member's_sign": {"agree": 5, "disagree": 0}, "on_each_pair's_order": {"agree": 9, "disagree": 0, "too_close_to_tell": 1}}, "r²SCAN against r²SCAN+rVV10": {"on_each_member's_sign": {"agree": 5, "disagree": 0}, "on_each_pair's_order": {"agree": 10, "disagree": 0}, "mean_difference": 8.88, "mean_absolute_difference_as_percent_of_the_mean_size": 3.6, "mean_absolute_difference_in_changes_between_members_as_percent_of_their_mean_size": 2.6}, "PBEsol against r²SCAN+rVV10": {"on_each_member's_sign": {"agree": 5, "disagree": 0}, "on_each_pair's_order": {"agree": 10, "disagree": 0}, "mean_difference": -36.8, "mean_absolute_difference_as_percent_of_the_mean_size": 14.8, "mean_absolute_difference_in_changes_between_members_as_percent_of_their_mean_size": 19.7}, "LDA against r²SCAN+rVV10": {"on_each_member's_sign": {"agree": 5, "disagree": 0}, "on_each_pair's_order": {"agree": 9, "disagree": 0, "too_close_to_tell": 1}, "mean_difference": -35.6, "mean_absolute_difference_as_percent_of_the_mean_size": 14.3, "mean_absolute_difference_in_changes_between_members_as_percent_of_their_mean_size": 14.2}, "HSE06 against r²SCAN+rVV10": {"on_each_member's_sign": {"agree": 5, "disagree": 0}, "on_each_pair's_order": {"agree": 10, "disagree": 0}, "mean_difference": -2.42, "mean_absolute_difference_as_percent_of_the_mean_size": 1.0, "mean_absolute_difference_in_changes_between_members_as_percent_of_their_mean_size": 3.4}}}, {"quantity": "the barrier on the lowest free path found, in meV per formula unit", "methods_and_checks": ["DFT, from structures that the learned potential PET-MAD proposed. Each semilocal functional has its own relaxations, and any other method is a single point on those of r²SCAN+rVV10. A barrier is its top over the starting state, so it leaves out the larger climb from any lower structure on the way. On a free path the rows of atoms needn't reverse in step, so its barrier depends on the cell's size. The main method is r²SCAN+rVV10. The other methods have only the saddle that is highest in the main one. Barriers have no measured values. The nearest checks against measurements follow, for r²SCAN+rVV10. The steepest slope of a uniform reversal's energy against its polarisation, in stress-free cells, against alloy films' coercive fields: 4.0 times as large on 9 values (mark 50%). This missed our marks. In clamped AlScN it's 6 times. Films switch by nuclei and moving walls. That slope's relative changes, against those of coercive fields: the changes are 39% off; 12 of 14 go the right way. This met our marks."], "members": [{"member": "n = 0 (Al48N48)", "r²SCAN+rVV10": 95.0, "r²SCAN": 91.4, "PBEsol": 92.5, "LDA": 96.0, "HSE06": 92.0}, {"member": "n = 2 (Al44In2Y2N48)", "r²SCAN+rVV10": 81.9, "r²SCAN": 78.6, "PBEsol": 80.0, "LDA": 83.0, "HSE06": 78.6}, {"member": "n = 4 (Al40In4Y4N48)", "r²SCAN+rVV10": 82.9, "r²SCAN": 79.7, "PBEsol": 80.2, "LDA": 83.8, "HSE06": 79.6}, {"member": "n = 6 (Al36In6Y6N48)", "r²SCAN+rVV10": 78.2, "r²SCAN": 72.6, "PBEsol": 76.9, "LDA": 81.6, "HSE06": 71.5}, {"member": "n = 8 (Al32In8Y8N48)", "r²SCAN+rVV10": 67.1, "r²SCAN": 60.7, "PBEsol": 66.3, "LDA": 71.3, "HSE06": 59.2}], "agreement": {"margin": 2.0, "all methods": {"on_each_member's_sign": {"agree": 5, "disagree": 0}, "on_each_pair's_order": {"agree": 8, "disagree": 0, "too_close_to_tell": 2}}, "r²SCAN against r²SCAN+rVV10": {"on_each_member's_sign": {"agree": 5, "disagree": 0}, "on_each_pair's_order": {"agree": 9, "disagree": 0, "too_close_to_tell": 1}, "mean_difference": -4.42, "mean_absolute_difference_as_percent_of_the_mean_size": 5.5, "mean_absolute_difference_in_changes_between_members_as_percent_of_their_mean_size": 14.4}, "PBEsol against r²SCAN+rVV10": {"on_each_member's_sign": {"agree": 5, "disagree": 0}, "on_each_pair's_order": {"agree": 9, "disagree": 0, "too_close_to_tell": 1}, "mean_difference": -1.84, "mean_absolute_difference_as_percent_of_the_mean_size": 2.3, "mean_absolute_difference_in_changes_between_members_as_percent_of_their_mean_size": 8.3}, "LDA against r²SCAN+rVV10": {"on_each_member's_sign": {"agree": 5, "disagree": 0}, "on_each_pair's_order": {"agree": 8, "disagree": 0, "too_close_to_tell": 2}, "mean_difference": 2.12, "mean_absolute_difference_as_percent_of_the_mean_size": 2.6, "mean_absolute_difference_in_changes_between_members_as_percent_of_their_mean_size": 14.9}, "HSE06 against r²SCAN+rVV10": {"on_each_member's_sign": {"agree": 5, "disagree": 0}, "on_each_pair's_order": {"agree": 9, "disagree": 0, "too_close_to_tell": 1}, "mean_difference": -4.84, "mean_absolute_difference_as_percent_of_the_mean_size": 6.0, "mean_absolute_difference_in_changes_between_members_as_percent_of_their_mean_size": 21.8}}}, {"quantity": "the polarisation that reverses by the layered hexagonal structure, in μC/cm²", "methods_and_checks": ["DFT, from structures that the learned potential PET-MAD proposed. Each semilocal functional has its own relaxations, and any other method is a single point on those of r²SCAN+rVV10. The nearest checks against measurements follow, for r²SCAN+rVV10. The polarisation, against the remanent one of AlScN, AlBN, AlYN, AlGdN, GaScN and ZnMgO films: 7% off on 15 values (mark 10%); the changes are 37% off; 6 of 6 go the right way. This met our marks."], "members": [{"member": "n = 0 (Al48N48)", "r²SCAN+rVV10": 135.0, "r²SCAN": 134.7, "PBEsol": 133.8, "LDA": 136.0}, {"member": "n = 2 (Al44In2Y2N48)", "r²SCAN+rVV10": 129.8, "r²SCAN": 129.6, "PBEsol": 128.9, "LDA": 130.9}, {"member": "n = 4 (Al40In4Y4N48)", "r²SCAN+rVV10": 125.4, "r²SCAN": 125.2, "PBEsol": 124.7, "LDA": 126.7}, {"member": "n = 6 (Al36In6Y6N48)", "r²SCAN+rVV10": 120.9, "r²SCAN": 120.7, "PBEsol": 120.4, "LDA": 122.4}, {"member": "n = 8 (Al32In8Y8N48)", "r²SCAN+rVV10": 116.9, "r²SCAN": 116.7, "PBEsol": 116.5, "LDA": 118.4}], "agreement": {"margin": 0.3, "all methods": {"on_each_member's_sign": {"agree": 5, "disagree": 0}, "on_each_pair's_order": {"agree": 10, "disagree": 0}}, "r²SCAN against r²SCAN+rVV10": {"on_each_member's_sign": {"agree": 5, "disagree": 0}, "on_each_pair's_order": {"agree": 10, "disagree": 0}, "mean_difference": -0.22, "mean_absolute_difference_as_percent_of_the_mean_size": 0.2, "mean_absolute_difference_in_changes_between_members_as_percent_of_their_mean_size": 0.4}, "PBEsol against r²SCAN+rVV10": {"on_each_member's_sign": {"agree": 5, "disagree": 0}, "on_each_pair's_order": {"agree": 10, "disagree": 0}, "mean_difference": -0.74, "mean_absolute_difference_as_percent_of_the_mean_size": 0.6, "mean_absolute_difference_in_changes_between_members_as_percent_of_their_mean_size": 4.4}, "LDA against r²SCAN+rVV10": {"on_each_member's_sign": {"agree": 5, "disagree": 0}, "on_each_pair's_order": {"agree": 10, "disagree": 0}, "mean_difference": 1.28, "mean_absolute_difference_as_percent_of_the_mean_size": 1.0, "mean_absolute_difference_in_changes_between_members_as_percent_of_their_mean_size": 3.1}}}]}